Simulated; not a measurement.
{"formula": "HfTi4Mn", "space_group": "C2/m", "property": "relaxed structure and formation energy", "method": {"name": "r²SCAN", "program": "dft", "known_error": "On alloys and other crystals with few anions or none in our tests, it missed measured formation enthalpies by 0.05 eV per atom and volumes by 1.5% on average. Its competing phases and elements may have used any of our builds. Put on one zero, their energies agreed within 0.13 meV per atom in nine of ten, but about one magnetic run in fifty ended in another state."}, "notes": ["A learned potential took the relaxation's first steps, and DFT finished it. No distortion of lower symmetry was looked for, except any that an order of spins or orbitals brings, so the crystal may be unstable against one.", "The values with spin–orbit coupling rest on a further run, with no atom moved. All the others leave it out.", "The hull is built from a list of measured and predicted phases of these elements, in the same method. Most of those were relaxed by a learned potential and then loosely by DFT, which in a few left the potential's cell as it was.", "In our tests the cohesive energies of 22 transition metals missed by 0.4 eV per atom on average, and a compound carries its elements' errors in proportion.", "The states at the Fermi level are averaged over about 0.1 eV.", "A label such as Ti1 counts that element's sites, in the structure's order.", "The formation energy is relative to hcp Hf, ω-Ti (lower in r²SCAN than its usual form) and antiferromagnetic δ-Mn (lower in r²SCAN than its usual form).", "Our list of phases has no other structure of this formula, so none was compared."], "values": {"formation_energy_eV_per_atom": -0.012, "energy_above_hull_meV_per_atom": 40, "cohesive_energy_eV_per_atom": 4.73, "band_gap_eV": 0.0, "states_at_fermi_level_per_eV_per_atom": 0.71, "unenhanced_sommerfeld_coefficient_mJ_per_K2_per_mol_of_atoms": 1.67, "density_g_per_cm3": 7.08, "volume_Å3_per_atom": 16.62, "magnetic_order": "none", "formation_energy_with_spin_orbit_eV_per_atom": -0.016, "band_gap_with_spin_orbit_eV": 0.0, "states_at_fermi_level_with_spin_orbit_per_eV_per_atom": 0.71, "dimensions_of_bonding": 3, "is_polar": false, "nearest_neighbours_Å": {"Ti–Mn": 2.4, "Hf–Mn": 2.76}, "neighbours": {"Hf": "2 Mn at 2.76 Å and 12 Ti at 2.97 to 3.13 Å", "Ti1": "1 Mn at 2.40 Å, 7 Ti at 2.59 to 3.05 Å and 3 Hf (2 at 2.97 and 1 at 3.08 Å)", "Ti2": "2 Mn at 2.67 Å, 8 Ti at 2.80 to 3.05 Å and 3 Hf (1 at 2.98 and 2 at 3.13 Å)", "Mn": "6 Ti (2 at 2.40 and 4 at 2.67 Å) and 2 Hf at 2.76 Å"}, "lowest_mixture_of_other_formulas": [{"formula": "Ti", "share_of_atoms": 0.5}, {"formula": "HfTi2", "space_group": "P6/mmm", "share_of_atoms": 0.25, "formation_energy_eV_per_atom": -0.017, "structure_is_from": "OQMD"}, {"formula": "HfMn2", "space_group": "P6_3/mmc", "share_of_atoms": 0.25, "formation_energy_eV_per_atom": -0.192, "structure_is_from": "the Materials Project"}], "energy_above_that_mixture_meV_per_atom": 40}, "structure": {"cell": {"a": 9.591, "b": 4.476, "c": 5.515, "beta": 122.62}, "sites": [["Hf", "2a", 0, 0, 0], ["Ti", "4i", 0.2843, 0, 0.6385], ["Ti", "4i", 0.3579, 0, 0.2037], ["Mn", "2c", 0, 0, 0.5]], "relaxed_in": "r²SCAN", "before_relaxation": {"source": "a calculated one from the Alexandria database", "space_group": "C2/m", "cell": {"a": 9.611, "b": 4.486, "c": 5.518, "beta": 122.58}, "sites": [["Hf", "2a", 0, 0, 0], ["Ti", "4i", 0.2856, 0, 0.6403], ["Ti", "4i", 0.3569, 0, 0.2025], ["Mn", "2c", 0, 0, 0.5]]}}, "notes_on_the_results": {"notes": ["No lower state came from starting with parallel or opposed spins."]}, "run_times": {"relaxation_and_ground_state": ["The learned potential PET-OMat, first guess at the structure, which DFT may not use (6 atoms): 8 s on 4 vCPUs (AMD EPYC).", "r²SCAN single point, 13 runs (6 atoms): from 14 s (5×5×5 k-mesh, spin-polarised) to 52 s (420 k-points, spin-polarised, light settings) on 4 vCPUs (AMD EPYC), summing to 6.8 min.", "r²SCAN single point, 8 runs (spin-polarised, light settings): from 15 s to 41 s (both of those: 12 atoms, 240 k-points) on 16 vCPUs (AMD EPYC), summing to 3.5 min.", "r²SCAN relaxation (6 atoms, 400 k-points, 6 steps): 10 s on 16 vCPUs (AMD EPYC).", "r²SCAN single point with band energies (6 atoms, 480 k-points, bands at 554 k-points): 12 s on 16 vCPUs (AMD EPYC).", "r²SCAN single point with density of states (6 atoms, 196 k-points, 1,568-point k-mesh for the density of states): 8 s on 16 vCPUs (AMD EPYC).", "r²SCAN+SOC single point with density of states (6 atoms, 196 k-points, 1,568-point k-mesh for the density of states): 27 s on 16 vCPUs (AMD EPYC).", "Together these used 98 vCPU-minutes."]}}